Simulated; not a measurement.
{"formula": "La2O3", "space_group": "P-3m1", "property": "the bulk modulus, at the volume where the RPA's energy is least", "method": {"name": "the RPA on the bulk modulus, starting from the crystal as relaxed in r²SCAN", "program": "VASP 6.6.1; our DFT code", "by_quantity": ["bulk modulus: RPA; Reuss's bound; only a stand-in for this quantity"], "in_general": "Exact exchange plus correlation in the random-phase approximation (RPA), on r²SCAN's orbitals (usually PBEsol's with Na), at five volumes, without vibrations. The ground state's method gives the curve's shape. Against measurements listed by Goldzak et al. (2022) and Levämäki et al. (2014), it missed on average by 2% for seven simple insulators, 4% for ten nonmagnetic transition metals and 7% for five soft metals. r²SCAN missed by 3, 8 and 6%. VASP gives the exchange and correlation energies, or our DFT code for a soft metal, and the other repeats them only in a separate check. Our own scripts choose the cells, combine and extrapolate the runs, and fit the curve.", "caveats": ["The error is judged from the energies' scatter and their changes with the settings, and from the error of the volume, on which a modulus depends steeply. It leaves out the RPA's own error."]}, "notes": ["VASP calculated the energy by the RPA, with exact exchange, on r²SCAN's orbitals, at 13.45, 14.87, 16.43, 18.16 and 20.07 Å³ per atom. The cell's shape changes as it does under a slight pressure in r²SCAN. At each volume, r²SCAN relaxed the atoms.", "The error is judged from the energies' scatter and their changes with the settings, and from the error of the volume, on which a modulus depends steeply. It leaves out the RPA's own error. The calculations went as far as 48 k-points, with reduced cutoffs on the finest mesh."], "values": {"bulk_modulus_by_the_RPA_in_GPa": "118 (Reuss's bound; only a stand-in for this quantity)"}, "structure": {"cell": {"a": 3.935, "c": 6.126}, "sites": [["La", "2d", "1/3", "2/3", 0.2461], ["O", "1a", 0, 0, 0], ["O", "2d", "1/3", "2/3", 0.6461]], "relaxed_in": "r²SCAN", "starting_structure": "a calculated one from the Materials Project"}, "notes_on_the_results": {"notes": ["Bulk modulus by the RPA: 118 ± 6 GPa, at zero pressure and without vibrations. That is at 16.37 Å³ per atom, where its energy is least.", "From the same cells r²SCAN gives 116 GPa, at its own 16.43 Å³ per atom. The two methods' own moduli differ by no more than the error, so this doesn't settle which is the larger.", "Both methods' values here are for a cell whose shape is free, which is Reuss's bound. This crystal yields unevenly, so in r²SCAN Hill's mean, which a ground state's stiffness gives, is about 5% higher. That difference comes from the definition, and not from the method.", "At those volumes the RPA's energy lies 260, 59, 0, 58 and 222 meV per atom above the lowest of them, and r²SCAN's figures are 268, 63, 0, 56 and 212.", "r²SCAN's curve is scaled and tilted to fit the RPA's energies, which scatter about it by 1.8 meV per atom. The symmetry is kept, so nothing here tests whether the crystal is stable."], "on_the_method": {"uncertainty_of_the_calculation": {"bulk modulus": "5 GPa"}}}, "run_times": {"this_calculation": ["Our DFT code, r²SCAN relaxation in a fixed cell, 7 runs (5 atoms, 450 k-points): from 5 s (1 step) to 8 s (4 steps) on 4 vCPUs (AMD EPYC), summing to 47 s."]}}